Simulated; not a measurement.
{"formula": "CsScPuBr6", "space_group": "P312", "property": "magnetic ground state among collinear orders", "method": {"name": "r²SCAN+U (U = 1 eV on Pu)", "program": "dft", "known_error": "Our tests don't give its error for the magnetic order of a compound of Np or Pu, and it can choose the wrong order, or give one to a crystal that really has none."}, "notes": ["The moments are spins alone, and a site's is that within a sphere whose radius is about 0.4 of its atom's shortest bond.", "The values with spin–orbit coupling rest on a further run, with no atom moved and the spins started along c. All the others leave it out. A small change in an actinide's spin doesn't show that the coupling matters little.", "The moments on plutonium are the spins alone, without the orbital moment, which opposes the spin and is usually as large or larger. The real moments on plutonium, and their order, may be quite different, or they may vanish. With five 5f electrons plutonium's real moment is about 1 μB at most, and with six it is zero, so a larger spin here doesn't mean a larger real moment."], "caution": "Some of these results are doubtful; see the notes after them.", "values": {"magnetic_order": "ferromagnetic", "kind_of_order_is_decided_in_this_method": false, "net_moment_μB_per_formula_unit": 6.0, "magnetisation_T": 0.18, "site_moments_μB": {"Sc": 0.26, "Pu": 5.31}, "with_spin_orbit": {"sizes_of_spin_moments_μB": {"Sc": 0.31, "Pu": 5.1}, "net_spin_moment_μB_per_formula_unit": 5.86}, "without_it_on_the_same_k_points": {"sizes_of_spin_moments_μB": {"Sc": 0.26, "Pu": 5.31}, "net_spin_moment_μB_per_formula_unit": 6.0}, "list_of_orders": [{"order": "parallel spins", "energy_meV_per_magnetic_atom": 0}, {"order": "spins opposed in none of the Pu–Pu pairs at 7.25 Å and all at 8.19 Å", "energy_meV_per_magnetic_atom": 0.0}, {"order": "spins opposed in half of the Pu–Pu pairs at 7.25 Å and none at 8.19 Å", "energy_meV_per_magnetic_atom": 1.6}, {"order": "spins opposed in half of the Pu–Pu pairs at 7.25 Å and all at 8.19 Å", "energy_meV_per_magnetic_atom": 1.6}, {"order": "spins opposed in all of the Pu–Pu pairs at 7.25 Å and half at 8.19 Å", "energy_meV_per_magnetic_atom": 2.9}]}, "structure": {"cell": {"a": 7.302, "c": 8.19}, "sites": [["Cs", "1a", 0, 0, 0], ["Sc", "1d", "1/3", "2/3", 0.5], ["Pu", "1f", "2/3", "1/3", 0.5], ["Br", "6l", 0.0283, 0.3763, 0.3047]], "relaxed_in": "r²SCAN+U (U = 1 eV on Pu)", "starting_structure": "a calculated one from the Alexandria database"}, "ground_state": {"method": "r²SCAN+U", "program": "dft", "energy_above_hull_meV_per_atom": 19}, "notes_on_the_results": {"notes": ["By their coarse meshes of k-points, the list's energies can be several meV off.", "The magnetic order is undecided, since the lowest states are too close to rank with confidence. One of them has opposed spins and no net moment, and the values are for another.", "This is the lowest state found from seven collinear starts. The list's distances and energies, per Pu, are from rougher runs with fewer k-points, on the structure relaxed from parallel spins. With the full k-points, and relaxed only where that promised a gain, the best other state lies within 0.1 meV per Pu of it. In the rougher runs, an opposed order at +2.9 meV per Pu has a gap in r²SCAN+U that is 0.05 eV wider than parallel spins'. The list leaves out further states, from +2.9 up.", "An order of the f orbitals strains the crystal by up to 1.5% and shifts atoms by up to 0.07 Å, which is averaged out in the structure that is given. Before that averaging, Pu has 6 Br (2 at 2.95, 2 at 2.96 and 2 at 2.99 Å).", "The electrons with a U may settle in several states, and this is the lowest that a search found in this cell. The orbitals with a U have less symmetry than the starting structure, and the atoms were free to follow. An order of f orbitals can distort a crystal far more here than it really does."]}}